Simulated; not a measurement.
{"formula": "Zr2NiZn", "space_group": "P4/mmm", "property": "plasma frequency and Fermi velocity", "method": {"name": "r²SCAN", "program": "The DFT code and BoltzTraP2 26.3.1", "known_error": "In our tests on 28 metals, its plasma frequencies missed the measured ones by 13% in the median and were mostly too high, most of all in the magnets Fe and FeSn, at 1.7 and 2.6 times the measured."}, "notes": ["BoltzTraP2 interpolated the bands from 360 irreducible k-points. The sums over the Fermi surface are at 300 K, without spin–orbit coupling. The plasma frequency is Drude's, unscreened. All electrons are taken to have one mean free path λ, which isn't calculated. Correlations that make electrons heavier are left out.", "These are the figures of the magnetic order that is given, and can change much with that order."], "caution": "The crystal's structure or ground state is in some doubt; see the notes after the results.", "structure": {"cell": {"a": 3.269, "c": 6.512}, "sites": [["Zr", "2g", 0, 0, 0.2384], ["Ni", "1c", 0.5, 0.5, 0], ["Zn", "1d", 0.5, 0.5, 0.5]], "relaxed_in": "r²SCAN", "starting_structure": "a calculated one from the Alexandria database"}, "values": {"plasma_frequency_eV": 3.06, "rms_fermi_velocity_1e5_m_per_s": 3.1, "resistivity_times_mean_free_path_1e-16_ohm_m2": 17.5, "lowest_plasma_frequency_eV": 2.17, "highest_plasma_frequency_eV": 3.42, "resistivity_times_mean_free_path_along_best_axis_1e-16_ohm_m2": 14.1, "resistivity_times_mean_free_path_along_worst_axis_1e-16_ohm_m2": 34.3}, "ground_state": {"method": "r²SCAN", "program": "dft", "energy_above_hull_meV_per_atom": 92, "magnetic_order": "antiferromagnetic"}, "notes_on_the_results": {"notes": ["The plasma frequency is 3.42 eV in the ab plane and 2.17 along c, with a root mean square of 3.06. On their own k-mesh, these sums have 0.65 states per eV and atom at the Fermi level.", "The resistivity times λ is 14.1 × 10⁻¹⁶ Ω m² in the ab plane and 34.3 along c, with a harmonic mean of 17.5.", "The remaining notes are on the crystal's structure and ground state.", "DFT often gives a metal weak moments that the real one lacks, so this one's may not be real."]}, "run_times": {"this_property": ["r²SCAN single point with band energies, 5 runs (8 atoms, 1,536 k-points, spin-polarised): from 15 s (bands at 70 k-points) to 27 s (bands at 360 k-points) on 16 vCPUs, summing to 1.7 min.", "BoltzTraP2, band interpolation and Boltzmann transport, 3 runs (8 atoms): from 5 s (12 bands, 70 irreducible k-points) to 9 s (14 bands, 360 irreducible k-points) on 4 vCPUs (AMD EPYC), summing to 20 s.", "Together these used 28 vCPU-minutes."]}}